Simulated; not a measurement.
{"formula": "LaMnInS3", "space_group": "Pnma", "property": "electric field gradients and quadrupole couplings", "method": {"name": "r²SCAN", "program": "dft", "known_error": "In our tests on 74 crystals, none a known magnet or with a U, 83 quadrupole couplings lay typically 10% from the measured ones, but small ones can be far off, and in four salts with nearly degenerate d orbitals Fe's Mössbauer splittings were mostly 1.6 to 3 times too large."}, "notes": ["The gradients are for atoms at rest. Vzz is the tensor's principal value of largest size. A coupling is the size of eQVzz/h, for the isotope's tabulated quadrupole moment Q (Stone, IAEA, INDC(NDS)-0833, 2021). A site's number counts its element's sites in the structure's order.", "Spin–orbit coupling is left out, which can move the gradients at and beside In. In our tests it moved some heavy elements' by next to nothing, and Bi's in Bi₂Se₃ by over half.", "The gradients are those of the magnetic state, whose order, uneven filling of the orbitals or slight distortion can give a site a gradient or an asymmetry that the structure's symmetry forbids. Where it makes a site's atoms differ, the largest is given. An NQR line leaves out the hyperfine field of that order, which would split it.", "The remaining notes are on the crystal's structure and ground state.", "r²SCAN can choose the wrong magnetic order, or give one to a crystal that really has none."], "caution": "Some of these results are doubtful; see the notes after them.", "values": {"sites": {"La": {"Vzz_1e21_V_per_m2": 6.42, "asymmetry": 0.72, "isotope": "139La", "quadrupole_coupling_size_MHz": 32.0, "highest_NQR_line_MHz": 6.48}, "Mn": {"Vzz_1e21_V_per_m2": 4.82, "asymmetry": 0.68, "isotope": "55Mn", "quadrupole_coupling_size_MHz": 38.4, "highest_NQR_line_MHz": 10.7}, "In": {"Vzz_1e21_V_per_m2": -6.28, "asymmetry": 0.04, "Vzz_axis": "towards a neighbouring S", "isotope": "115In", "quadrupole_coupling_size_MHz": 117, "highest_NQR_line_MHz": 19.5}, "S1": {"Vzz_1e21_V_per_m2": 2.22, "asymmetry": 0.36, "isotope": "33S", "quadrupole_coupling_size_MHz": 3.73, "highest_NQR_line_MHz": 1.91}, "S2": {"Vzz_1e21_V_per_m2": 3.97, "asymmetry": 0.15, "isotope": "33S", "quadrupole_coupling_size_MHz": 6.67, "highest_NQR_line_MHz": 3.35}, "S3": {"Vzz_1e21_V_per_m2": 3.12, "asymmetry": 0.95, "isotope": "33S", "quadrupole_coupling_size_MHz": 5.24, "highest_NQR_line_MHz": 2.99}}}, "structure": {"cell": {"a": 11.667, "b": 4.254, "c": 11.91}, "sites": [["La", "4c", 0.0115, 0.25, 0.1728], ["Mn", "4c", 0.2578, 0.25, 0.8119], ["In", "4c", 0.161, 0.25, 0.525], ["S", "4c", 0.1076, 0.25, 0.9451], ["S", "4c", 0.2713, 0.25, 0.2135], ["S", "4c", 0.4596, 0.25, 0.8388]], "relaxed_in": "r²SCAN", "starting_structure": "a calculated one from the Open Quantum Materials Database"}, "ground_state": {"method": "r²SCAN", "program": "dft", "energy_above_hull_meV_per_atom": 68, "magnetic_order": "antiferromagnetic"}, "notes_on_the_results": {"notes": ["Among the atoms of In, Vzz lies along 2 different directions.", "By Löwdin's projections, In's p orbital along the axis of Vzz holds 0.40 electrons, and the two across it 0.32 each on average. These counts move charge from anions to cations, so they compare only between sites with like neighbours, and to about 0.03 electron. In our tests an imbalance of under 0.2 electron followed the gradient poorly.", "Where the asymmetry is near 1, Vzz's sign and axis say little.", "The remaining notes are on the crystal's structure and ground state.", "In its magnetic order, a distortion shifts atoms by up to 0.03 Å, which is averaged out in the structure that is given.", "Without a U, the gap in r²SCAN of a compound with moments on an open d shell can be several times too narrow."]}, "run_times": {"this_property": ["r²SCAN single point with electric field gradients (48 atoms, 40 k-points, spin-polarised): 61 s on 16 vCPUs (AMD EPYC).", "r²SCAN single point (48 atoms, 40 k-points, spin-polarised): 2.3 min on 16 vCPUs (AMD EPYC).", "Together these used 53 vCPU-minutes."]}}